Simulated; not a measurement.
{"formula": "CuInSe2", "space_group": "I-42d", "property": "a calculation that gave no result", "of": "the paramagnet's gap, local moments and mass enhancement, from its d electrons' repulsion", "method": {"name": "DFT+DMFT, starting from the crystal as relaxed in r²SCAN", "program": "Quantum ESPRESSO 7.5", "settings": {"double_counting": "fixed", "bands": "pbesol", "kelvin": 600, "anion_u": true}, "in_general": "Dynamical mean-field theory solves open d shells' density–density repulsion by quantum Monte Carlo, without magnetic order, spin–orbit coupling or correlations between atoms. It starts from DFT, with a fixed U lowering anions' p levels. U is from linear response (±0.5 eV), and J 70% of the atom's. Gaps are mostly within 1 eV of measurement (Fe₂O₃'s is nearly doubled), γ within about threefold. Some Mott insulators stay metallic. This calculation starts from PBEsol's bands. In our tests its gaps on r²SCAN's and PBEsol's bands differed by up to about 0.8 eV, either way. On r²SCAN's its γ was lower in 9 of 10 metals, typically by 15%, and so further below measurement in 8. On r²SCAN's bands over a third of the high-spin oxides of Mn, Fe and Co didn't settle, and so got no values. On PBEsol's, the fluoride MnF₂'s gap is 2 to 4 eV too narrow. Quantum ESPRESSO gives the bands and U. TRIQS gives the orbitals and lattice sums, and w2dynamics the Monte Carlo, which TRIQS repeats. Our own scripts run the loop, fit the self-energy, and derive gaps, masses and γ."}, "notes": ["Its times may leave out other runs that it had begun."], "structure": {"cell": {"a": 5.803, "c": 11.672}, "sites": [["Cu", "4a", 0, 0, 0], ["In", "4b", 0, 0, 0.5], ["Se", "8d", 0.2203, 0.25, 0.125]], "relaxed_in": "r²SCAN", "starting_structure": "a measured one from the Crystallography Open Database"}, "notes_on_the_results": {"notes": ["In PBEsol without spin, the d shell of Cu has under 0.15 states in the nearest 1.5 eV of the filled bands or of the empty ones. That is this method's cut-off, so it finds no open shell to correlate."]}, "run_times": {"this_calculation": ["Quantum ESPRESSO, PBEsol ground state with its orbital projections (8 atoms): 33 s on 16 vCPUs (Intel Xeon)."]}}